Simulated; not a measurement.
{"formula": "SrSiAs2", "space_group": "I-42d", "property": "refractive index and optical absorption", "method": {"name": "r²SCAN+rVV10 by independent particles, moved to HSE06's gap, without excitons, local fields, phonons or spin–orbit coupling", "program": "dft", "known_error": "In our tests on 54 crystals with direct gaps over 1.2 eV, it missed the refractive index measured below the gap by 3% on average, while Abbe numbers were about a quarter too high, and absorption near the edge was often only half the measured."}, "notes": ["The onsets share the error of HSE06's gap. In our tests on 150 semiconductors to which it gave 1 to 4 eV, HSE06 missed the measured gap by 0.3 eV on average, and was up to about 1 eV too narrow in ionic ones."], "caution": "Some of these results are doubtful; see the notes after them.", "values": {"refractive_index_at_long_wavelengths": 3.08, "electronic_permittivity": 9.46, "refractive_index_at_589_nm": 3.57, "refractive_index_at_589_nm_by_polarisation": {"across c": 3.66, "along c": 3.38}, "birefringence_at_long_wavelengths": 0.298, "birefringence_at_589_nm": 0.286, "abbe_number": null, "onset_of_direct_absorption_at_1_per_μm_eV": 2.16, "onset_above_band_gap_eV": 0.81, "onset_of_direct_absorption_at_10_per_μm_eV": 2.63, "direct_absorption_at_589_nm_per_μm": 0.8, "efficiency_of_an_ideal_solar_cell_0.5_μm_thick_by_direct_absorption_percent": 12.2}, "structure": {"cell": {"a": 7.091, "c": 7.968}, "sites": [["Sr", "4a", 0, 0, 0], ["Si", "4b", 0, 0, 0.5], ["As", "8d", 0.3356, 0.25, 0.125]], "relaxed_in": "r²SCAN+rVV10", "starting_structure": "a calculated one from the Alexandria database"}, "ground_state": {"method": "r²SCAN+rVV10", "program": "dft", "energy_above_hull_meV_per_atom": 26, "magnetic_order": "none"}, "notes_on_the_results": {"notes": ["Every transition is moved up by 0.33 eV, which makes the least direct gap 1.58 eV, as in HSE06. The band gap in HSE06 is 1.35 eV, and without phonons nothing is absorbed between the two.", "The transition across r²SCAN+rVV10's least direct gap, at Γ, is forbidden or nearly so: its Kane energy 2|p|²/m is under 0.01 eV. The first transition at that point whose mean Kane energy is 1 eV or more lies 0.47 eV higher.", "Direct absorption that is under 1 per μm, but can still matter in a thick piece, begins at the least direct gap of 1.58 eV.", "Some polarisation reaches 1 per μm at 2.04 eV, and at 2.37 eV all of them do, a spread of 0.33 eV. By axis, it is first reached at 2.37 eV across c and 2.04 eV along c.", "Up to 9 eV, the mean ε₂, smoothed, has a peak of 18 at 3.7 eV.", "Light of 589 nm lies above the direct gap, so the index there is the real part of a complex one, which we haven't tested and which can change fast with the wavelength. The mean index rises by 0.5856 from 656 to 486 nm, for an Abbe number of 4.4, which doesn't count, since the crystal absorbs at or near those wavelengths.", "Sunlight (AM1.5G) offers 34.6 mA/cm² above the band gap of 1.35 eV, of which a film 500 nm thick on a mirror, with no reflection at its front, absorbs 12.9 by direct transitions. With only the radiative loss of a perfect absorber with that gap, a film's efficiency would be 12.2%.", "The remaining notes are on the crystal's structure and ground state.", "At its size, the gap in r²SCAN+rVV10 is typically 20 to 40% too narrow, by our tests, and can be under half the real one."]}, "run_times": {"this_property": ["HSE06 single point with band energies (8 atoms, 5×5×5 k-mesh, bands at 4 k-points): 39 s on 16 vCPUs (AMD EPYC).", "r²SCAN+rVV10 single point with independent-particle optics, 2 runs (8 atoms, 5×5×5 k-mesh): 16 s (1 k-point for the optics, 23 empty bands) and 1.7 min (47 empty bands) on 4 vCPUs (AMD EPYC).", "Together these used 18 vCPU-minutes."]}}